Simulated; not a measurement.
{"formula": "C12H16N2NiO8", "space_group": "P-1", "property": "refractive index and optical absorption", "method": {"name": "r²SCAN+rVV10 by independent particles, moved to HSE06's gap, without excitons, local fields, phonons or spin–orbit coupling", "program": "dft", "known_error": "We have no test on magnets, and in our tests on 54 other crystals with direct gaps over 1.2 eV, it missed the refractive index measured below the gap by 3% on average."}, "notes": ["In a magnet one shift for all transitions is crude, and those within an ion's own shell, which colour many such crystals, are missing.", "The onsets share the error of HSE06's gap. In our tests on 44 magnetic insulators of 3d metals, HSE06 missed the measured gap, mostly an edge of absorption, by 0.7 eV on average, and was usually too wide.", "Coordinates of k are in the reciprocal axes of the conventional cell.", "The remaining notes are on the crystal's structure and ground state.", "Without a U, the gap in r²SCAN+rVV10 of a compound with moments on an open d shell can be several times too narrow.", "r²SCAN+rVV10 can choose the wrong magnetic order, or give one to a crystal that really has none."], "caution": "Some of these results are doubtful; see the notes after them.", "structure": {"cell": {"a": 6.178, "b": 6.685, "c": 9.242, "alpha": 96.62, "beta": 105.01, "gamma": 113.75}, "sites": [["N", "2i", 0.2344, 0.1418, 0.226], ["H", "2i", 0.0679, 0.9155, 0.7003], ["H", "2i", 0.0754, 0.6699, 0.8851], ["H", "2i", 0.1193, 0.3303, 0.8672], ["H", "2i", 0.1638, 0.6649, 0.552], ["H", "2i", 0.1855, 0.2002, 0.5805], ["H", "2i", 0.2763, 0.7824, 0.0518], ["H", "2i", 0.3453, 0.2727, 0.8835], ["H", "2i", 0.4417, 0.7848, 0.8269], ["Ni", "1a", 0, 0, 0], ["C", "2i", 0.1332, 0.1405, 0.3382], ["C", "2i", 0.2737, 0.2025, 0.4933], ["C", "2i", 0.3147, 0.6801, 0.2968], ["C", "2i", 0.3635, 0.7202, 0.5801], ["C", "2i", 0.4697, 0.7314, 0.464], ["C", "2i", 0.4831, 0.2153, 0.2668], ["O", "2i", 0.0789, 0.5871, 0.2616], ["O", "2i", 0.1877, 0.8172, 0.9587], ["O", "2i", 0.2249, 0.2762, 0.9333], ["O", "2i", 0.4331, 0.7401, 0.2048]], "relaxed_in": "r²SCAN+rVV10", "starting_structure": "a measured one from the Crystallography Open Database"}, "values": {"refractive_index_at_long_wavelengths": 1.73, "electronic_permittivity": 2.98, "refractive_index_at_589_nm": 1.76, "refractive_index_at_589_nm_by_polarisation": {"at 7° from b": 1.53, "at 29° from a": 1.84, "at 41° from c": 1.89}, "birefringence_at_long_wavelengths": 0.328, "birefringence_at_589_nm": 0.362, "abbe_number": 31, "onset_of_direct_absorption_at_1_per_μm_eV": 4.13, "onset_above_band_gap_eV": 0.09, "onset_of_direct_absorption_at_10_per_μm_eV": 4.56, "direct_absorption_at_589_nm_per_μm": 0, "efficiency_of_an_ideal_solar_cell_0.5_μm_thick_by_direct_absorption_percent": 0.0}, "ground_state": {"method": "r²SCAN+rVV10", "program": "dft", "energy_above_hull_meV_per_atom": 135, "magnetic_order": "ferromagnetic", "kind_of_order_is_decided_in_this_method": false}, "notes_on_the_results": {"notes": ["Every transition is moved up by 1.63 eV, which makes the least direct gap 4.10 eV, as in HSE06. The band gap in HSE06 is 4.04 eV, and without phonons nothing is absorbed between the two.", "The transition across r²SCAN+rVV10's least direct gap, at the zone-boundary point k = (0, 0.5, −0.5), is weak: its Kane energy 2|p|²/m is 0.02 eV, as a mean over polarisations. The first transition at that point whose mean Kane energy is 1 eV or more lies 2.30 eV higher.", "Some polarisation reaches 1 per μm at 4.10 eV, but from 5.06 to 5.25 eV none does, and only at 5.37 eV do they all. The first polarisation lies at 54° from a and the last at 16° from b, 47° apart. In between, the strongest absorption falls back to 0.00 per μm, at 4.42 eV.", "Up to 11 eV, the mean ε₂, smoothed by 0.1 eV, has peaks of 0.85 at 4.7 eV, 2.0 at 5.5 eV, 3.7 at 6.7 eV and 2.3 at 9.0 eV.", "A weaker band lies below the main absorption, and the onset at 1 per μm may be either's.", "The remaining notes are on the crystal's structure and ground state.", "The magnetic order is undecided, since the lowest states are too close to rank with confidence.", "The gap depends on the order: in r²SCAN+rVV10 and on the same k-points, another state, with opposed spins and no net moment, has a gap that is 0.07 eV wider."]}, "run_times": {"this_property": ["HSE06 single point with band energies (39 atoms, 24 k-points, bands at 7 k-points, spin-polarised): 36 s on 16 vCPUs (AMD EPYC).", "r²SCAN+rVV10 single point with independent-particle optics (39 atoms, 144 k-points, 72-point k-mesh for the optics, 162 bands, k·p interpolation between the k-points, spin-polarised): 40 s on 16 vCPUs (AMD EPYC).", "r²SCAN+rVV10 single point with independent-particle optics (39 atoms, 144 k-points, 1 k-point for the optics, 55 empty bands, spin-polarised): 72 s on 16 vCPUs (Intel Xeon).", "Together these used 39 vCPU-minutes."]}}